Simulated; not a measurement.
{"formula": "Nb3Rh", "space_group": "Pm-3n", "property": "optical response and colour of a metal", "method": {"name": "r²SCAN", "program": "dft", "known_error": "In our tests on 21 metals, its reflectance near 633 nm missed the measured one by 4 percentage points in the median, but by 19 to 28 in copper, TiN and AuAl₂, and in an earlier test by 38 in VN."}, "notes": ["The spectrum is that of independent particles, without local fields or spin–orbit coupling. The free electrons' damping isn't calculated, but taken as 0.1 eV. The transitions between bands are smeared by 0.1 eV, and their lifetimes, which would smooth peaks and dips, are left out.", "A reflectance is a flat surface's at normal incidence, and the colour is that of its mirror reflection in daylight. They and ε are means over polarisations. The film is free-standing and has that mean ε, and the sunlight is AM1.5G. The sphere is far smaller than the wavelength, and a value for a range is a mean over photon energy.", "The lowest plasmon is taken as the first energy at which ε₁ rises through zero with an ε₂ under 2, or under 5 if that zero is sharp. The strongest peak of energy loss can lie far higher. Over 8 eV ε₁ often grazes zero, so the plasmon can be many eV wide, and another zero could have counted. Its energy hasn't been tested against measurement."], "values": {"unscreened_plasma_energy_of_free_electrons_eV": 3.86, "lowest_plasmon_eV": 10.46, "interband_onset_eV": null, "reflectance_percent": {"450 nm": 65, "550 nm": 67, "633 nm": 65, "650 nm": 66}, "permittivity_at_633_nm": {"ε1": -5.1, "ε2": 36}, "interband_ε2": {"0.5 eV": 109, "0.75 eV": 83, "1 eV": 62, "1.25 eV": 54, "1.5 eV": 55, "2 eV": 36, "3 eV": 17, "5 eV": 13}, "plasmonic_quality_−ε1/ε2_at_633_nm": 0.14, "colour_CIELAB": {"L*": 85, "a*": -2, "b*": 0, "C*": 2}, "sunlight_absorbed_by_an_opaque_piece_percent": 32, "daylight_through_a_10_nm_film_percent": 11, "absorption_of_a_small_sphere_in_water_um2_per_um3": {"400 to 700 nm": 9.2, "700 to 1350 nm": 2.7}, "mean_interband_ε2_from_800_to_2500_nm": 70}, "structure": {"cell": {"a": 5.149}, "sites": [["Nb", "6c", 0.25, 0, 0.5], ["Rh", "2a", 0, 0, 0]], "relaxed_in": "r²SCAN", "starting_structure": "a measured one from the Crystallography Open Database"}, "ground_state": {"method": "r²SCAN", "program": "dft", "energy_above_hull_meV_per_atom": 0, "magnetic_order": "none"}, "notes_on_the_results": {"notes": ["The mean ε₁ first rises through zero at 0.38 eV, but with an ε₂ of 137 that is too damped to count as a plasmon. The lowest zero that is sharp, or has little loss, is the plasmon at 10.46 eV.", "Up to 8 eV, the mean ε₂ of the transitions between bands has a local peak of 14 at 4.6 eV. It is already over 1 at 0.3 eV, the lowest energy that is looked at, so no onset is given. A clear window, in which it stays under 1 just above the plasmon, is looked for only where the plasmon lies under 5 eV.", "Between 0.5 and 5 eV, a small sphere of it in water absorbs with its most prominent peak at 4.08 eV, where its cross-section for each volume is 39 μm² per μm³ and ε is −2.2 + 11i. The sphere's plasmon needs ε₁ near −3.5 and a small ε₂."]}, "run_times": {"this_property": ["r²SCAN single point with independent-particle optics (8 atoms, 500 k-points, 81 empty bands): 2.4 min on 4 vCPUs (AMD EPYC)."]}}